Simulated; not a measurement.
{"formula": "Rh3CuIn2", "space_group": "P4/mmm", "property": "plasma frequency and Fermi velocity", "method": {"name": "r²SCAN", "program": "The DFT code and BoltzTraP2 26.3.1", "known_error": "In our tests on 28 metals, its plasma frequencies missed the measured ones by 13% in the median and were mostly too high, most of all in the magnets Fe and FeSn, at 1.7 and 2.6 times the measured."}, "notes": ["BoltzTraP2 interpolated the bands from 1320 irreducible k-points. The sums over the Fermi surface are at 300 K, without spin–orbit coupling. The plasma frequency is Drude's, unscreened. All electrons are taken to have one mean free path λ, which isn't calculated. Correlations that make electrons heavier are left out."], "values": {"plasma_frequency_eV": 4.57, "rms_fermi_velocity_1e5_m_per_s": 5.01, "resistivity_times_mean_free_path_1e-16_ohm_m2": 13.0, "lowest_plasma_frequency_eV": 3.87, "highest_plasma_frequency_eV": 4.88, "resistivity_times_mean_free_path_along_best_axis_1e-16_ohm_m2": 11.3, "resistivity_times_mean_free_path_along_worst_axis_1e-16_ohm_m2": 18.7}, "structure": {"cell": {"a": 3.157, "c": 9.139}, "sites": [["Rh", "1a", 0, 0, 0], ["Rh", "2g", 0, 0, 0.3506], ["Cu", "1d", 0.5, 0.5, 0.5], ["In", "2h", 0.5, 0.5, 0.1805]], "relaxed_in": "r²SCAN", "starting_structure": "a calculated one from the Alexandria database"}, "ground_state": {"method": "r²SCAN", "program": "dft", "energy_above_hull_meV_per_atom": 36, "magnetic_order": "none"}, "notes_on_the_results": {"notes": ["The plasma frequency is 4.88 eV in the ab plane and 3.87 along c, with a root mean square of 4.57. On their own k-mesh, these sums have 0.48 states per eV and atom at the Fermi level.", "The resistivity times λ is 11.3 × 10⁻¹⁶ Ω m² in the ab plane and 18.7 along c, with a harmonic mean of 13.0."]}, "run_times": {"this_property": ["r²SCAN single point with band energies, 5 runs (6 atoms, 486 k-points): from 10 s (bands at 90 k-points) to 25 s (bands at 320 k-points) on 4 vCPUs (AMD EPYC), summing to 87 s.", "r²SCAN single point with band energies, 2 runs (6 atoms, 486 k-points): 8 s (bands at 528 k-points) and 13 s (bands at 1,320 k-points) on 16 vCPUs (AMD EPYC).", "BoltzTraP2, band interpolation and Boltzmann transport, 4 runs (6 atoms, 8 bands): from 6 s (90 irreducible k-points) to 18 s (1,320 irreducible k-points) on 4 vCPUs (Intel Xeon), summing to 42 s.", "Together these used 14 vCPU-minutes."]}}